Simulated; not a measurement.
{"formula": "BaBi2O5", "space_group": "Cmcm", "property": "Seebeck coefficient against doping and temperature", "of": {"carriers": "electrons"}, "method": {"name": "Boltzmann equation at a constant relaxation time, on HSE06's bands with spin–orbit coupling, as our own script fitted them to its levels and r²SCAN's", "program": "The DFT code and BoltzTraP2 26.3.1", "known_error": "In our tests on five undoped semimetals at 300 K, it had the wrong sign in two, and missed the measured coefficients by 8 to 79 μV/K, while it gave another, Fe₂VAl, a false gap of about 1 eV. In later tests with the DFT code on ScAs and WSi₂, whose bands overlap by over 1 eV, it had the right signs, and missed their small coefficients by up to 7 μV/K. In our tests on 16 doped crystals with gaps under 1 eV in r²SCAN, it missed 66 measured coefficients by 20 μV/K in the median, and nine in ten by under 70. Our checks add no k-points between the lines that a note describes, so a value can occasionally be off by several times what they show, above all where many bands cross near an edge, as in a supercell."}, "notes": ["Each mass is that of one parabolic band with as many electrons and the same conductivity or Seebeck coefficient. Those are of the electrons alone, and count the undoped crystal's own among them.", "The values without an axis are for grains of all orientations side by side.", "While one sign of carrier conducts, the coefficient depends on how the relaxation time changes with energy, and not on its length. The second set of values has scattering in proportion to the density of states, which in doped crystals missed measurements by more, nearly always falling short, and sometimes had the wrong sign. Among undoped semimetals it had the measured sign in CoSi, NbP, NbAs, TaAs and ScAs, but on r²SCAN's bands not in Fe₂VAl.", "Doping only moves the Fermi level in the static crystal's bands, which is crude at 10²¹ per cm³. Phonon drag and polarons are left out, and whether the crystal can be so doped or so heated isn't calculated."], "caution": "Some of these results are doubtful; see the notes after them.", "values": {"net_doping_per_cm3": [1e+18, 1e+19, 1e+20, 1e+21], "seebeck_coefficient_microvolt_per_K": {"300 K": [-13, null, null, -14], "600 K": [-9, -21, null, -33], "900 K": [-8, -13, -53, -52]}, "seebeck_coefficient_with_scattering_by_density_of_states_microvolt_per_K": {"300 K": [-38, null, null, 18], "600 K": [null, null, null, 12], "900 K": [null, null, null, 3]}, "seebeck_coefficient_by_axis_microvolt_per_K": {"a": {"300 K": [76, 35, -117, -38], "600 K": [17, 0, -121, -73], "900 K": [10, 2, -72, -101]}, "b": {"300 K": [null, null, -53, -10], "600 K": [-40, -48, -79, -24], "900 K": [-23, -27, -56, -43]}, "c": {"300 K": [null, null, null, -10], "600 K": [null, null, null, -25], "900 K": [-8, -13, -50, -41]}}, "conductivity_over_relaxation_time_1e18_per_ohm_m_s": {"300 K": [null, null, 12, 45], "600 K": [8.9, 9.0, 12, 44], "900 K": [15, 15, 16, 42]}, "conductivity_over_relaxation_time_by_axis_1e18_per_ohm_m_s": {"a": {"300 K": [0.9, 0.82, 2.2, 22], "600 K": [2.2, 2.2, 2.9, 22], "900 K": [4.5, 4.5, 5.0, 22]}, "b": {"300 K": [2.0, 2.4, 6.3, 18], "600 K": [3.9, 4.0, 5.8, 17], "900 K": [6.0, 6.0, 6.7, 16]}, "c": {"300 K": [null, null, 27, 95], "600 K": [null, null, 28, 92], "900 K": [33, 33, 36, 87]}}, "undoped_seebeck_coefficient_microvolt_per_K": {"300 K": -9, "600 K": -8, "900 K": -8}, "undoped_seebeck_coefficient_with_scattering_by_density_of_states_microvolt_per_K": {"300 K": -38, "600 K": null, "900 K": null}, "undoped_seebeck_coefficient_by_axis_microvolt_per_K": {"a": {"300 K": 80, "600 K": 19, "900 K": 11}, "b": {"300 K": null, "600 K": -39, "900 K": -23}, "c": {"300 K": null, "600 K": null, "900 K": -8}}, "undoped_conductivity_over_relaxation_time_1e18_per_ohm_m_s": {"300 K": null, "600 K": 8.9, "900 K": 15}, "undoped_conductivity_over_relaxation_time_by_axis_1e18_per_ohm_m_s": {"a": {"300 K": 0.92, "600 K": 2.2, "900 K": 4.5}, "b": {"300 K": 2.0, "600 K": 3.9, "900 K": 6.0}, "c": {"300 K": null, "600 K": null, "900 K": 33}}, "undoped_carriers_of_each_sign_per_cm3": {"300 K": 1.3e+19, "600 K": 4.6e+19, "900 K": 1.1e+20}, "fermi_level_above_the_conduction_band_bottom_eV": {"300 K": [0.03, 0.04, 0.13, 0.4], "600 K": [0.04, 0.05, 0.11, 0.39], "900 K": [0.06, 0.06, 0.1, 0.37]}, "conductivity_mass_in_electron_masses": {"300 K": [null, null, 0.24, 0.63], "600 K": [0.24, 0.25, 0.29, 0.65], "900 K": [0.34, 0.34, 0.37, 0.68]}, "seebeck_mass_in_electron_masses": {"300 K": [null, null, null, 0.48], "600 K": [0.55, 0.55, null, 0.55], "900 K": [0.61, 0.61, 0.62, 0.61]}, "highest_power_factor_over_relaxation_time_1e10_W_per_m_K2_s": {"300 K": null, "600 K": null, "900 K": 16}, "doping_at_that_power_factor_per_cm3": {"300 K": null, "600 K": null, "900 K": 4e+20}, "seebeck_coefficient_at_that_power_factor_microvolt_per_K": {"300 K": null, "600 K": null, "900 K": -77}, "overlap_of_these_bands_eV": 0.04}, "structure": {"cell": {"a": 4.299, "b": 11.765, "c": 11.184}, "sites": [["Ba", "4c", 0, 0.0956, 0.25], ["Bi", "8f", 0, 0.3629, 0.0569], ["O", "4c", 0, 0.3268, 0.25], ["O", "8f", 0, 0.1778, 0.5104], ["O", "8f", 0, 0.4522, 0.611]], "relaxed_in": "r²SCAN", "starting_structure": "a calculated one from the Alexandria database"}, "ground_state": {"method": "r²SCAN", "program": "dft", "energy_above_hull_meV_per_atom": 79, "magnetic_order": "none"}, "notes_on_the_results": {"notes": ["The bands are r²SCAN's, corrected by a fit to HSE06's own levels at 36 k-points. Near the edges the fit misses a point that is left out of it by about 5 meV, on average.", "The bands have an overlap of 0.04 eV, against an overlap of 0.07 eV in r²SCAN with spin–orbit coupling. A narrow gap or an overlap can change much with the method, and these results with it. HSE06 was made self-consistent on a thin k-mesh, which can widen a narrow gap by about 0.05 eV.", "Within 0.3 eV of their bottom, the conduction bands have minima at a point near k = (0, 0.48, 0) (2 valleys). Here k is in the reciprocal axes of the conventional cell. Valleys with a barrier of under 15 meV between them count as one. Where two bands cross, the interpolation can make the crossing look like a valley.", "The sums count the calculated bands' states within 1.2 eV of the band edges, with BoltzTraP2's limit on the Fermi function's argument (fd._FD_XMAX) set to 60. For the second set, our script finds the mean squared velocity at each energy in bins of 0.005 meV, on up to eight randomly shifted k-meshes.", "BoltzTraP2 interpolated the bands from 2,629 k-points that symmetry leaves distinct, and misses further points near the edges by about 1 meV. The crystal's lattice planes lie up to 11.2 Å apart, so each k-point near a band edge was put on a line of 12 across the zone, at right angles to those planes. As a check, the sums were repeated with lines of half as many, and with a Fourier series that is smoother from one line to the next, and on a coarser mesh of the interpolated bands, each time with other random shifts. That changes the given tables of Seebeck coefficients and conductivities by 5% or less, with a coefficient's size taken as at least 86 μV/K and at most 500. Any that it changes by over 5%, or doesn't give, is null, as is an axis's coefficient wherever its conductivity is. So is any mass or power factor that rests on one, or itself changes by over 10%, or whose best doping isn't settled.", "If the real crystal has a gap, even HSE06 may leave it too narrow or closed, since the structure was relaxed without one, which can move the bonds that set it.", "The undoped crystal's own electrons and holes change the coefficient by 10 μV/K or more up to 10¹⁹ per cm³ at 300 K, up to 10²⁰ at 600 K and up to 10²⁰ at 900 K, and the second set's often at heavier doping and lower temperature too. Those values hang on the overlap, and on giving electrons and holes the same relaxation time.", "The undoped values hang on the overlap, and the coefficient above all on the assumption that electrons and holes have the same relaxation time.", "The highest power factor is sought among the dopings of 10¹⁷ to 10²¹ per cm³ that give the coefficient the carriers' own sign, and leave the Fermi level within 0.5 eV of the overlap. At 900 K its coefficient is under 100 μV/K in size, so the carriers' own conduction of heat would leave a poor thermoelectric.", "The remaining notes are on the crystal's structure and ground state.", "Learned potentials relaxed some other structures of this formula and put them higher, and DFT didn't calculate them, so one may still be lower.", "The ground state's bands, in r²SCAN, touch or overlap only slightly, and that functional can close a real gap."]}, "run_times": {"this_property": ["r²SCAN+SOC single point with band energies, 10 runs (16 atoms, 192 k-points): from 27 s (bands at 6 k-points) to 63 s (bands at 84 k-points) on 16 vCPUs (AMD EPYC), summing to 8.3 min.", "Gaussian-process model of a hybrid's correction to the bands, 3 runs: 2 s each on 4 vCPUs (AMD EPYC), summing to 6 s.", "HSE06+SOC single point with band energies, 2 runs (16 atoms, 12 k-points, light settings): 1.8 min (bands at 12 k-points) and 2.2 min (bands at 18 k-points) on 16 vCPUs (AMD EPYC).", "r²SCAN+SOC single point with band energies, 19 runs (16 atoms, 192 k-points): from 1.8 min to 5.3 min (both of those: bands at 108 k-points) on 16 vCPUs (Intel Xeon), summing to 61 min.", "BoltzTraP2, band interpolation and Boltzmann transport, 4 runs (16 atoms, 4 bands): from 39 s to 89 s (both of those: 2,629 irreducible k-points) on 4 vCPUs (Intel Xeon), summing to 4.6 min.", "BoltzTraP2, band interpolation and search for valleys (16 atoms, 4 bands, 589 irreducible k-points): 14 s on 4 vCPUs (Intel Xeon).", "Together these used 20 vCPU-hours."]}}